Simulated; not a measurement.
{"formula": "In3GaO6", "space_group": "Cmc2_1", "property": "relaxed structure and formation energy", "method": {"name": "r²SCAN", "program": "dft", "known_error": "On oxides and halides in our tests, it missed measured formation enthalpies by 0.07 eV per atom and volumes by 1% on average. Its competing phases and elements may have used one too. Put on one zero, their energies agreed within 0.13 meV per atom in nine of ten, but about one magnetic run in fifty ended in another state."}, "notes": ["A learned potential took the relaxation's first steps, and DFT finished it. No distortion of lower symmetry was looked for, except any that an order of spins or orbitals brings, so the crystal may be unstable against one.", "The hull is built from a list of measured and predicted phases of these elements, in the same method. Most of those were relaxed by a learned potential and then loosely by DFT, which in a few left the potential's cell as it was.", "A label such as In1 counts that element's sites, in the structure's order.", "The formation energy is relative to tetragonal In, α-Ga and O₂ molecules.", "The gap of an oxide of Zn, Cd, In or tetravalent Sn in r²SCAN is often half the real one."], "caution": "Some of these results are doubtful; see the notes after them.", "values": {"formation_energy_eV_per_atom": -1.828, "energy_above_hull_meV_per_atom": 83, "cohesive_energy_eV_per_atom": 4.54, "band_gap_eV": 1.31, "gap_is_direct": true, "least_direct_gap_eV": 1.31, "density_g_per_cm3": 6.99, "volume_Å3_per_atom": 12.12, "magnetic_order": "none", "dimensions_of_bonding": 3, "is_polar": true, "nearest_neighbours_Å": {"Ga–O": 1.82, "In–O": 2.12}, "neighbours": {"In1": "7 O at 2.15 to 2.46 Å", "In2": "7 O (6 at 2.12 to 2.33 and 1 at 2.65 Å)", "Ga": "4 O (1 at 1.82, 1 at 1.86 and 2 at 1.87 Å) [GaO₄, with angles of 93, 97, 119 and 126°]", "O1 and O3": "1 Ga at 1.82 to 1.87 Å and 3 In at 2.16 to 2.46 Å", "O2": "1 Ga at 1.86 Å and 4 In (2 at 2.28 and 2 at 2.65 Å)", "O4": "4 In at 2.12 to 2.29 Å"}, "shortest_distances_of_other_pairs_Å": {"In–Ga": 3.07, "In–In": 3.31}, "lowest_mixture_of_other_formulas": [{"formula": "In2O3", "space_group": "Ia-3", "share_of_atoms": 0.5, "formation_energy_eV_per_atom": -1.851, "structure_is_from": "the Materials Project"}, {"formula": "InGaO3", "space_group": "P6_3/mmc", "share_of_atoms": 0.5, "formation_energy_eV_per_atom": -1.971, "structure_is_from": "the Materials Project"}], "energy_above_that_mixture_meV_per_atom": 83}, "structure": {"cell": {"a": 8.538, "b": 10.866, "c": 5.226}, "sites": [["In", "4a", 0, 0.1008, 0], ["In", "8b", 0.1937, 0.3929, 0.0565], ["Ga", "4a", 0, 0.3061, 0.5945], ["O", "4a", 0, 0.2938, 0.2469], ["O", "4a", 0, 0.4512, 0.7831], ["O", "8b", 0.1588, 0.2278, 0.7785], ["O", "8b", 0.1634, 0.0256, 0.2713]], "relaxed_in": "r²SCAN", "before_relaxation": {"source": "a calculated one from the Alexandria database", "space_group": "Cmc2_1", "cell": {"a": 8.657, "b": 11.103, "c": 5.295}, "sites": [["In", "4a", 0, 0.0995, 0], ["In", "8b", 0.1947, 0.3918, 0.0586], ["Ga", "4a", 0, 0.306, 0.6004], ["O", "4a", 0, 0.2967, 0.2537], ["O", "4a", 0, 0.4477, 0.7955], ["O", "8b", 0.1583, 0.2265, 0.7821], ["O", "8b", 0.1637, 0.0254, 0.2716]]}}, "notes_on_the_results": {"notes": ["In a separate calculation of its elastic constants at 0 K, a strain lowered the structure's energy, so it came out mechanically unstable. These values are for it undistorted.", "Through its 7 O, In1 shares edges with 8 In and 1 Ga, and corners with 2 In and 1 Ga. Through its 7 O, In2 shares a face with 1 In, edges with 5 In and 1 Ga, and corners with 5 In and 3 Ga. Through its 4 O, Ga shares edges with 3 In, and corners with 7 In.", "Another structure of this formula, one from Alexandria in space group R-3, lies 64 meV per atom below the crystal. That structure has a formation energy of −1.891 eV per atom and 12.2 Å³ per atom, and is listed with 20 atoms in its primitive cell. On its own mesh of k-points, that structure's gap is 2.0 eV in r²SCAN.", "No moments survive from a start with parallel spins.", "The band gap is direct, at Γ."]}, "run_times": {"relaxation_and_ground_state": ["The learned potential PET-MAD, first guess at the structure, which DFT may not use (20 atoms): 20 s on 4 vCPUs (AMD EPYC).", "r²SCAN single point, 2 runs (20 atoms): 20 s (180 k-points) and 24 s (48 k-points, spin-polarised) on 4 vCPUs (AMD EPYC).", "r²SCAN relaxation (20 atoms, 48 k-points, 5 steps): 10 s on 16 vCPUs (AMD EPYC).", "r²SCAN single point with band energies (20 atoms, 48 k-points, bands at 67 k-points): 9 s on 16 vCPUs (AMD EPYC).", "r²SCAN single point with band energies (20 atoms, 48 k-points, bands at 4 k-points): 15 s on 4 vCPUs (Intel Xeon).", "Together these used 10 vCPU-minutes."]}}